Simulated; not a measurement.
{"formula": "BaBiAuSe3", "space_group": "P2_1/m", "property": "band gap", "method": {"name": "HSE06, without phonons or spin–orbit coupling, but for the values that name the coupling", "program": "dft", "known_error": "In our tests on 56 compounds of Tl, Pb or Bi, HSE06 without spin–orbit coupling missed the measured gap by 0.5 eV on average, and was usually too wide."}, "notes": ["HSE06's band edges were sought on its k-mesh, at points where the ground state's bands lie at or near their edges, and where its own levels pointed to a narrower gap. So a place that symmetry doesn't fix is usually taken from those bands, and is only rough.", "The change that spin–orbit coupling makes to the gap is from HSE06 made self-consistent with it.", "The gap with the coupling is the one to compare with measurement.", "In our tests on 16 gaps under 4 eV, HSE06 with the coupling was 0.2 eV narrower than measured on average, and it can be 1 eV narrower in an ionic crystal.", "Coordinates of k are in the reciprocal axes of the conventional cell.", "The remaining notes are on the crystal's structure and ground state.", "The ground state's two gaps alone don't show whether spin–orbit coupling has inverted the bands."], "caution": "Some of these results are doubtful; see the notes after them.", "structure": {"cell": {"a": 8.677, "b": 4.278, "c": 9.463, "beta": 104.02}, "sites": [["Ba", "2e", 0.191, 0.25, 0.2516], ["Bi", "2e", 0.6733, 0.25, 0.154], ["Au", "2e", 0.0869, 0.25, 0.5813], ["Se", "2e", 0.1016, 0.25, 0.8752], ["Se", "2e", 0.5596, 0.25, 0.8402], ["Se", "2e", 0.745, 0.25, 0.4759]], "relaxed_in": "r²SCAN+rVV10", "starting_structure": "a calculated one from the Alexandria database"}, "values": {"band_gap_eV": 1.23, "gap_type": "indirect", "valence_top_at": "zone-boundary point k = (0, 0, 0.5)", "conduction_bottom_at": "near k = (0.52, 0, −0.43)", "least_direct_gap_eV": 1.3, "least_direct_gap_at": "zone-boundary point k = (0.5, 0, −0.5)", "band_gap_with_spin_orbit_eV": 0.59, "least_direct_gap_with_spin_orbit_eV": 0.66}, "ground_state": {"method": "r²SCAN+rVV10", "program": "dft", "energy_above_hull_meV_per_atom": 78, "band_gap_eV": 0.72, "band_gap_with_spin_orbit_eV": 0.24, "magnetic_order": "none"}, "notes_on_the_results": {"notes": ["In so narrow a gap the coupling may have inverted the bands, which this calculation doesn't check.", "The remaining notes are on the crystal's structure and ground state.", "Started from a learned potential's guess instead, DFT relaxes the crystal into another form, with space group P2_1/m and 27.75 Å³ per atom, which is 11 meV per atom lower, and which the energy above the hull doesn't count."]}, "run_times": {"this_property": ["HSE06 single point with band energies, 3 runs (12 atoms): from 21 s (12 k-points, bands at 5 k-points) to 36 s (48 k-points, bands at 4 k-points) on 16 vCPUs (AMD EPYC), summing to 83 s.", "HSE06+SOC single point with band energies, 2 runs (12 atoms, 30 k-points): 2.4 min (bands at 2 k-points) and 2.8 min (bands at 7 k-points) on 32 vCPUs (AMD EPYC).", "Together these used 3.1 vCPU-hours."]}}